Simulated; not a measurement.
{"formula": "BiAuO2", "space_group": "P2_1/m", "property": "band gap", "method": {"name": "HSE06, without phonons or spin–orbit coupling, but for the values that name the coupling", "program": "dft", "known_error": "In our tests on 56 compounds of Tl, Pb or Bi, HSE06 without spin–orbit coupling missed the measured gap by 0.5 eV on average, and was usually too wide."}, "notes": ["HSE06's band edges were sought on its k-mesh, at points where the ground state's bands lie at or near their edges, and where its own levels pointed to a narrower gap. So a place that symmetry doesn't fix is usually taken from those bands, and is only rough.", "The change that spin–orbit coupling makes to the gap is from HSE06 made self-consistent with it.", "In our tests on 16 gaps under 4 eV, HSE06 with the coupling was 0.2 eV narrower than measured on average, and it can be 1 eV narrower in an ionic crystal.", "Coordinates of k are in the reciprocal axes of the conventional cell."], "caution": "The crystal's structure or ground state is in some doubt; see the notes after the results.", "structure": {"cell": {"a": 6.435, "b": 3.612, "c": 6.717, "beta": 116.11}, "sites": [["Bi", "2e", 0.0695, 0.25, 0.2657], ["Au", "2e", 0.4706, 0.25, 0.8115], ["O", "2e", 0.1215, 0.25, 0.6925], ["O", "2e", 0.8172, 0.25, 0.9171]], "relaxed_in": "r²SCAN", "starting_structure": "a calculated one from the Materials Project"}, "values": {"band_gap_eV": 1.85, "gap_type": "indirect", "valence_top_at": "near k = (0.49, 0.38, −0.48)", "conduction_bottom_at": "zone-boundary point k = (0.5, 0, 0)", "least_direct_gap_eV": 2.46, "least_direct_gap_at": "near k = (0, 0.38, 0.5)", "band_gap_with_spin_orbit_eV": 1.59, "least_direct_gap_with_spin_orbit_eV": 2.22}, "ground_state": {"method": "r²SCAN", "program": "dft", "energy_above_hull_meV_per_atom": 49, "band_gap_eV": 1.31, "band_gap_with_spin_orbit_eV": 1.05, "magnetic_order": "none"}, "notes_on_the_results": {"notes": ["The remaining notes are on the crystal's structure and ground state.", "Learned potentials relaxed some other structures of this formula and put them higher, and DFT didn't calculate them, so one may still be lower."]}, "run_times": {"this_property": ["HSE06 single point with band energies, 2 runs (8 atoms): 9 s (45 k-points, bands at 4 k-points) and 27 s (128 k-points, bands at 2 k-points) on 16 vCPUs.", "HSE06+SOC single point with band energies (8 atoms, 45 k-points, bands at 4 k-points): 1.8 min on 16 vCPUs (AMD EPYC).", "Together these used 39 vCPU-minutes."]}}